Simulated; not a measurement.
{"formula": "BaMoO4", "space_group": "Pnma", "property": "Raman spectrum", "method": {"name": "harmonic modes at Γ, from force constants, Born charges and Raman tensors by perturbation theory in r²SCAN, with Placzek's formula for a powder's areas at 532 nm and 300 K, off resonance", "program": "The DFT code, with our own scripts for the modes, their symmetries and their areas", "known_error": "In our tests on 40 insulators, half of 110 measured Raman lines were met within 1.4%, and nine in ten within 7%; none of those crystals had an imaginary mode at Γ."}, "notes": ["Strongest means of largest area. Widths aren't calculated, and a narrow line may stand taller.", "A mode whose frequency is imaginary or zero has no Raman strength.", "Only a few kinds of bond are examined in naming a mode's motion, so it may also stretch others.", "A negative frequency is an imaginary one.", "The remaining notes are on the crystal's structure and ground state.", "In a wide-gap oxide of Ti, V, Nb, Ta, Mo or W, the gap in r²SCAN is typically 0 to 15% below the measured edge of absorption, by our tests."], "caution": "Some of these results are doubtful; see the notes after them.", "values": {"lines_allowed_by_symmetry": 36, "strongest_line_cm-1": null, "strongest_line_percent_of_area": null, "strongest_line_efficiency_1e-9_per_cm_per_sr": null, "total_efficiency_1e-9_per_cm_per_sr": null, "lines": [{"frequency_cm-1": -55, "symmetry": "B3g", "area_percent_of_strongest": null, "kinetic_energy_and_motion": "Ba 51%, O 49%"}, {"frequency_cm-1": -25, "symmetry": "B1g", "area_percent_of_strongest": null, "kinetic_energy_and_motion": "Ba 70%, O 18%"}, {"frequency_cm-1": 20, "symmetry": "Ag", "area_percent_of_strongest": null, "kinetic_energy_and_motion": "O 64%, Mo 26%"}, {"frequency_cm-1": 44, "symmetry": "B2g", "area_percent_of_strongest": null, "kinetic_energy_and_motion": "Ba 38%, Mo 34%, O 28%"}, {"frequency_cm-1": 53, "symmetry": "Ag", "area_percent_of_strongest": null, "kinetic_energy_and_motion": "Ba 86%"}, {"frequency_cm-1": 73, "symmetry": "B2g", "area_percent_of_strongest": null, "kinetic_energy_and_motion": "O 37%, Mo 34%, Ba 29%"}, {"frequency_cm-1": 82, "symmetry": "B1g", "area_percent_of_strongest": null, "kinetic_energy_and_motion": "O 87%; turns MoO₄ groups"}, {"frequency_cm-1": 86, "symmetry": "B3g", "area_percent_of_strongest": null, "kinetic_energy_and_motion": "O 43%, Mo 31%, Ba 26%"}, {"frequency_cm-1": 101, "symmetry": "Ag", "area_percent_of_strongest": null, "kinetic_energy_and_motion": "Ba 84%"}, {"frequency_cm-1": 105, "symmetry": "B3g", "area_percent_of_strongest": null, "kinetic_energy_and_motion": "O 82%; turns MoO₄ groups"}, {"frequency_cm-1": 109, "symmetry": "B1g", "area_percent_of_strongest": null, "kinetic_energy_and_motion": "O 47%, Mo 38%, Ba 15%; shifts MoO₄ groups"}, {"frequency_cm-1": 113, "symmetry": "B2g", "area_percent_of_strongest": null, "kinetic_energy_and_motion": "Ba 59%, Mo 22%, O 18%"}, {"frequency_cm-1": 116, "symmetry": "B3g", "area_percent_of_strongest": null, "kinetic_energy_and_motion": "O 64%, Mo 24%"}, {"frequency_cm-1": 117, "symmetry": "Ag", "area_percent_of_strongest": null, "kinetic_energy_and_motion": "Mo 60%, O 33%; shifts MoO₄ groups"}, {"frequency_cm-1": 143, "symmetry": "B2g", "area_percent_of_strongest": null, "kinetic_energy_and_motion": "Ba 58%, O 23%, Mo 19%"}, {"frequency_cm-1": 147, "symmetry": "B1g", "area_percent_of_strongest": null, "kinetic_energy_and_motion": "O 87%; turns MoO₄ groups"}, {"frequency_cm-1": 152, "symmetry": "Ag", "area_percent_of_strongest": null, "kinetic_energy_and_motion": "O 62%, Mo 25%"}, {"frequency_cm-1": 158, "symmetry": "B2g", "area_percent_of_strongest": null, "kinetic_energy_and_motion": "O 67%, Mo 20%"}, {"frequency_cm-1": 310, "symmetry": "Ag", "area_percent_of_strongest": null, "kinetic_energy_and_motion": "O 98%; bends MoO₄ groups"}, {"frequency_cm-1": 312, "symmetry": "B2g", "area_percent_of_strongest": null, "kinetic_energy_and_motion": "O 96%; bends MoO₄ groups"}, {"frequency_cm-1": 320, "symmetry": "B1g", "area_percent_of_strongest": null, "kinetic_energy_and_motion": "O 99%; bends MoO₄ groups"}, {"frequency_cm-1": 322, "symmetry": "B3g", "area_percent_of_strongest": null, "kinetic_energy_and_motion": "O 98%; bends MoO₄ groups"}, {"frequency_cm-1": 332, "symmetry": "B2g", "area_percent_of_strongest": null, "kinetic_energy_and_motion": "O 84%; bends MoO₄ groups"}, {"frequency_cm-1": 346, "symmetry": "Ag", "area_percent_of_strongest": null, "kinetic_energy_and_motion": "O 85%, Mo 15%; bends MoO₄ groups"}, {"frequency_cm-1": 348, "symmetry": "B1g", "area_percent_of_strongest": null, "kinetic_energy_and_motion": "O 83%, Mo 16%; bends MoO₄ groups"}, {"frequency_cm-1": 355, "symmetry": "Ag", "area_percent_of_strongest": null, "kinetic_energy_and_motion": "O 84%, Mo 16%; bends MoO₄ groups"}, {"frequency_cm-1": 356, "symmetry": "B3g", "area_percent_of_strongest": null, "kinetic_energy_and_motion": "O 85%, Mo 15%; bends MoO₄ groups"}, {"frequency_cm-1": 389, "symmetry": "B2g", "area_percent_of_strongest": null, "kinetic_energy_and_motion": "O 87%; bends MoO₄ groups"}, {"frequency_cm-1": 833, "symmetry": "B1g", "area_percent_of_strongest": null, "kinetic_energy_and_motion": "O 79%, Mo 21%; stretches Mo–O antisymmetrically"}, {"frequency_cm-1": 834, "symmetry": "Ag", "area_percent_of_strongest": null, "kinetic_energy_and_motion": "O 81%, Mo 19%; stretches Mo–O antisymmetrically"}, {"frequency_cm-1": 839, "symmetry": "B3g", "area_percent_of_strongest": null, "kinetic_energy_and_motion": "O 79%, Mo 21%; stretches Mo–O antisymmetrically"}, {"frequency_cm-1": 846, "symmetry": "Ag", "area_percent_of_strongest": null, "kinetic_energy_and_motion": "O 80%, Mo 20%; stretches Mo–O antisymmetrically"}, {"frequency_cm-1": 855, "symmetry": "B2g", "area_percent_of_strongest": null, "kinetic_energy_and_motion": "O 79%, Mo 21%; stretches Mo–O antisymmetrically"}, {"frequency_cm-1": 886, "symmetry": "B2g", "area_percent_of_strongest": null, "kinetic_energy_and_motion": "O 82%, Mo 17%; stretches Mo–O antisymmetrically"}, {"frequency_cm-1": 924, "symmetry": "Ag", "area_percent_of_strongest": null, "kinetic_energy_and_motion": "O 100%; stretches Mo–O symmetrically"}, {"frequency_cm-1": 926, "symmetry": "B2g", "area_percent_of_strongest": null, "kinetic_energy_and_motion": "O 98%; stretches Mo–O"}], "optical_modes_by_where_symmetry_allows_them": {"Raman": "11Ag + 7B1g + 11B2g + 7B3g", "infrared": "10B1u + 6B2u + 10B3u", "neither Raman nor infrared": "7Au"}, "mean_electronic_permittivity": 3.25}, "structure": {"cell": {"a": 9.087, "b": 5.952, "c": 7.575}, "sites": [["Ba", "4c", 0.1812, 0.25, 0.1612], ["Mo", "4c", 0.0551, 0.25, 0.6866], ["O", "4c", 0.1896, 0.25, 0.5201], ["O", "4c", 0.3752, 0.25, 0.9008], ["O", "8d", 0.0764, 0.0057, 0.8179]], "relaxed_in": "r²SCAN", "starting_structure": "a guess, made by putting other elements into another crystal's structure, and relaxing or resizing it with learned potentials"}, "ground_state": {"method": "r²SCAN", "program": "dft", "energy_above_hull_meV_per_atom": 41, "magnetic_order": "none"}, "notes_on_the_results": {"notes": ["Its lines under 50 cm⁻¹ aren't counted among the strongest, in the shares or in the efficiencies. They lie close to the laser's own line, and their areas go nearly as the inverse square of an unsure frequency. As calculated, and in percent of the strongest line above 50 cm⁻¹, those areas are 17 at 20 and under 1 at 44 cm⁻¹.", "By the unsettled areas, the line of largest area above 50 cm⁻¹, at 924 cm⁻¹ and of symmetry Ag, has an efficiency of 225 × 10⁻⁹ per cm and steradian, and 32% of the area of all the lines above 50 cm⁻¹. Together, they have 708 × 10⁻⁹ per cm and steradian.", "No strongest line or area counts as a value, since the structure is unstable as calculated.", "In the vibration at 924 cm⁻¹, with the largest move of an atom taken as 0.1 Å, the first-order changes of length include +0.08 to +0.10 Å for Mo–O (1.76 to 1.77 Å long) and −0.08 to −0.01 Å for Ba–O (2.65 to 3.13 Å long, and changing most at 2.65).", "For the three strongest lines above 50 cm⁻¹ by the unsettled areas, the sites with at least 15% of the kinetic energy are: O3 (41%), O1 (34%) and O2 (24%) in the Ag line at 924 cm⁻¹; O3 (72%) and O2 (20%) in the B1g line at 320 cm⁻¹; O3 (44%), O2 (28%) and O1 (26%) in the Ag line at 310 cm⁻¹. An element's sites are numbered in the structure's order.", "An imaginary frequency means that in r²SCAN the crystal would distort along that vibration. Moving the atoms along the vibration at 58i cm⁻¹ would lower the space group to Pna2_1.", "An imaginary mode, B2u at 58i cm⁻¹, isn't Raman-active, and so isn't among the lines.", "Its harmonic spectrum, by frozen waves, has a mode of 58i cm⁻¹ at Γ, so the crystal may distort at 0 K, and all of this is for the undistorted structure.", "The remaining notes are on the crystal's structure and ground state.", "The crystal lies 41 meV per atom above another structure of this formula, a measured one (COD 2300459) in space group I4_1/a."]}, "run_times": {"this_property": ["r²SCAN DFPT Γ-point phonons, permittivity and Born charges with their ground state (24 atoms, 24 k-points, further k-points of its own for the field's response): 52 s on 16 vCPUs (AMD EPYC).", "r²SCAN DFPT Raman tensors and χ⁽²⁾ with their ground state (24 atoms, 12 k-points, 36-point k-mesh for the density and further k-points of its own for the field's response): 80 s on 16 vCPUs (Intel Xeon).", "Together these used 35 vCPU-minutes."]}}